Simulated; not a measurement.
{"series": "Crystals in Pnma with 4+4 Y and 4 X in the primitive cell: Hall coefficients", "what_changes": "the element X, and at times its site or the structure's type", "about": "These values are gathered from the members' own records, and the series may have further members that aren't given here. A pair of members is compared in the methods that have both. The methods disagree on it if two put it in opposite orders, each by more than any stated margin, and it's otherwise too close to tell if one is within that margin. Signs are counted likewise. A percentage is null where the mean size is within the margin. Agreement between methods doesn't show that they're right.", "quantities": [{"quantity": "the mean weak-field Hall coefficient at 295 K, for equal mean free paths, in 1e-10 m³/C", "methods_and_checks": ["Plane-wave PAW DFT, on perfect crystals at zero pressure, some of which may really be disordered, or stable only at another pressure or temperature. The main method is r²SCAN. Every method takes the main one's 0 K lattice. The transport is semiclassical, and the scattering isn't calculated: all states are assumed to have equal paths. The mean is a third of the Hall tensor's trace, and is negative for electrons. Our Hall coefficients missed their lab check, which was fixed beforehand for equal paths. In 15 nonmagnetic compounds at room temperature, two of them silicides and none an aluminide, the main method's differed from the measured ones by a median 59%, with one sign wrong, and 5 of 14 elements' signs were wrong too. For equal times the compounds' differed by 57%, with no sign wrong. With the phonons' own scattering they differed by 39%, with no sign wrong, in the 14 that gave a value. Most of the measurements are of films or were read off figures, and three doubtful ones were left out. Other studies of three of our worst misses, which we looked for only afterwards, differ from those used by up to tenfold and lie nearer to ours, so these figures may overstate our errors up to twofold."], "members": [{"member": "Y2Al (Pnma)", "note": "In HSE06 the program warned of a possible lower state, with a gap or unpaired spins, though true metals can get that warning too. None was searched for. In r²SCAN its bands' parts of the mean Hall coefficient for equal paths nearly cancel, so unequal scattering could change even its sign.", "r²SCAN": -1.94, "PBEsol": -2.04, "LAK": -1.62, "HSE06": -1.18, "r²SCAN with spin–orbit coupling": -1.84}, {"member": "Y2Pt (Pnma)", "note": "In HSE06 the program warned of a possible lower state, with a gap or unpaired spins, though true metals can get that warning too. None was searched for. In r²SCAN its bands' parts of the mean Hall coefficient for equal paths nearly cancel, so unequal scattering could change even its sign. In r²SCAN its ρλ differs 2.5-fold between directions, so a polycrystal's Hall coefficient can lie far from this mean.", "r²SCAN": -0.765, "PBEsol": -0.216, "LAK": -1.12, "HSE06": -0.16, "r²SCAN with spin–orbit coupling": 0.438}], "agreement": {"margin": 0.05, "all methods": {"on_each_member's_sign": {"agree": 1, "disagree": 1}, "on_each_pair's_order": {"agree": 1, "disagree": 0}}, "PBEsol against r²SCAN": {"on_each_member's_sign": {"agree": 2, "disagree": 0}, "on_each_pair's_order": {"agree": 1, "disagree": 0}, "mean_difference": 0.224, "mean_absolute_difference_as_percent_of_the_mean_size": 24.0, "mean_absolute_difference_in_changes_between_members_as_percent_of_their_mean_size": 55.2}, "LAK against r²SCAN": {"on_each_member's_sign": {"agree": 2, "disagree": 0}, "on_each_pair's_order": {"agree": 1, "disagree": 0}, "mean_difference": -0.0175, "mean_absolute_difference_as_percent_of_the_mean_size": 25.0, "mean_absolute_difference_in_changes_between_members_as_percent_of_their_mean_size": 57.4}, "HSE06 against r²SCAN": {"on_each_member's_sign": {"agree": 2, "disagree": 0}, "on_each_pair's_order": {"agree": 1, "disagree": 0}, "mean_difference": 0.682, "mean_absolute_difference_as_percent_of_the_mean_size": 50.5, "mean_absolute_difference_in_changes_between_members_as_percent_of_their_mean_size": 13.2}, "r²SCAN with spin–orbit coupling against r²SCAN": {"on_each_member's_sign": {"agree": 1, "disagree": 1}, "on_each_pair's_order": {"agree": 1, "disagree": 0}, "mean_difference": 0.651, "mean_absolute_difference_as_percent_of_the_mean_size": 48.2, "mean_absolute_difference_in_changes_between_members_as_percent_of_their_mean_size": 93.9}}}, {"quantity": "the mean weak-field Hall coefficient at 295 K, for equal relaxation times, in 1e-10 m³/C", "methods_and_checks": ["Plane-wave PAW DFT, on perfect crystals at zero pressure, some of which may really be disordered, or stable only at another pressure or temperature. The main method is r²SCAN. Every method takes the main one's 0 K lattice. The transport is semiclassical, and the scattering isn't calculated: all states are assumed to have equal times. The mean is a third of the Hall tensor's trace, and is negative for electrons. Our Hall coefficients missed their lab check, which was fixed beforehand for equal paths. In 15 nonmagnetic compounds at room temperature, two of them silicides and none an aluminide, the main method's differed from the measured ones by a median 59%, with one sign wrong, and 5 of 14 elements' signs were wrong too. For equal times the compounds' differed by 57%, with no sign wrong. With the phonons' own scattering they differed by 39%, with no sign wrong, in the 14 that gave a value. Most of the measurements are of films or were read off figures, and three doubtful ones were left out. Other studies of three of our worst misses, which we looked for only afterwards, differ from those used by up to tenfold and lie nearer to ours, so these figures may overstate our errors up to twofold."], "members": [{"member": "Y2Al (Pnma)", "note": "In HSE06 the program warned of a possible lower state, with a gap or unpaired spins, though true metals can get that warning too. None was searched for. In r²SCAN its bands' parts of the mean Hall coefficient for equal paths nearly cancel, so unequal scattering could change even its sign.", "r²SCAN": -2.49, "PBEsol": -2.69, "LAK": -1.5, "HSE06": -1.38, "r²SCAN with spin–orbit coupling": -2.47}, {"member": "Y2Pt (Pnma)", "note": "In HSE06 the program warned of a possible lower state, with a gap or unpaired spins, though true metals can get that warning too. None was searched for. In r²SCAN its bands' parts of the mean Hall coefficient for equal paths nearly cancel, so unequal scattering could change even its sign. In r²SCAN its ρλ differs 2.5-fold between directions, so a polycrystal's Hall coefficient can lie far from this mean.", "r²SCAN": -4.34, "PBEsol": -3.26, "LAK": -4.97, "HSE06": -3.16, "r²SCAN with spin–orbit coupling": -0.757}], "agreement": {"margin": 0.05, "all methods": {"on_each_member's_sign": {"agree": 2, "disagree": 0}, "on_each_pair's_order": {"agree": 0, "disagree": 1}}, "PBEsol against r²SCAN": {"on_each_member's_sign": {"agree": 2, "disagree": 0}, "on_each_pair's_order": {"agree": 1, "disagree": 0}, "mean_difference": 0.44, "mean_absolute_difference_as_percent_of_the_mean_size": 18.7, "mean_absolute_difference_in_changes_between_members_as_percent_of_their_mean_size": 69.2}, "LAK against r²SCAN": {"on_each_member's_sign": {"agree": 2, "disagree": 0}, "on_each_pair's_order": {"agree": 1, "disagree": 0}, "mean_difference": 0.18, "mean_absolute_difference_as_percent_of_the_mean_size": 23.7, "mean_absolute_difference_in_changes_between_members_as_percent_of_their_mean_size": 87.6}, "HSE06 against r²SCAN": {"on_each_member's_sign": {"agree": 2, "disagree": 0}, "on_each_pair's_order": {"agree": 1, "disagree": 0}, "mean_difference": 1.15, "mean_absolute_difference_as_percent_of_the_mean_size": 33.5, "mean_absolute_difference_in_changes_between_members_as_percent_of_their_mean_size": 3.8}, "r²SCAN with spin–orbit coupling against r²SCAN": {"on_each_member's_sign": {"agree": 2, "disagree": 0}, "on_each_pair's_order": {"agree": 0, "disagree": 1}, "mean_difference": 1.8, "mean_absolute_difference_as_percent_of_the_mean_size": 52.8, "mean_absolute_difference_in_changes_between_members_as_percent_of_their_mean_size": 192.6}}}, {"quantity": "the transverse magnetoresistance at 295 K, in 10 T and for a path of 10 nm, in %", "methods_and_checks": ["Plane-wave PAW DFT, on perfect crystals at zero pressure, some of which may really be disordered, or stable only at another pressure or temperature. The main method is r²SCAN. Every method takes the main one's 0 K lattice. The transport is semiclassical, and the scattering isn't calculated: all states are assumed to have equal paths. It's a mean over three axes at right angles, and has no lab check."], "members": [{"member": "Y2Al (Pnma)", "note": "In HSE06 the program warned of a possible lower state, with a gap or unpaired spins, though true metals can get that warning too. None was searched for.", "r²SCAN": 1.7, "PBEsol": 2.0, "LAK": 1.6, "HSE06": 1.5, "r²SCAN with spin–orbit coupling": 2.0}, {"member": "Y2Pt (Pnma)", "note": "In HSE06 the program warned of a possible lower state, with a gap or unpaired spins, though true metals can get that warning too. None was searched for.", "r²SCAN": 2.5, "PBEsol": 2.8, "LAK": 2.6, "HSE06": 2.4, "r²SCAN with spin–orbit coupling": 2.1}], "agreement": {"margin": 0.01, "all methods": {"on_each_member's_sign": {"agree": 2, "disagree": 0}, "on_each_pair's_order": {"agree": 1, "disagree": 0}}, "PBEsol against r²SCAN": {"on_each_member's_sign": {"agree": 2, "disagree": 0}, "on_each_pair's_order": {"agree": 1, "disagree": 0}, "mean_difference": 0.3, "mean_absolute_difference_as_percent_of_the_mean_size": 14.3, "mean_absolute_difference_in_changes_between_members_as_percent_of_their_mean_size": 0.0}, "LAK against r²SCAN": {"on_each_member's_sign": {"agree": 2, "disagree": 0}, "on_each_pair's_order": {"agree": 1, "disagree": 0}, "mean_difference": 0.0, "mean_absolute_difference_as_percent_of_the_mean_size": 4.8, "mean_absolute_difference_in_changes_between_members_as_percent_of_their_mean_size": 25.0}, "HSE06 against r²SCAN": {"on_each_member's_sign": {"agree": 2, "disagree": 0}, "on_each_pair's_order": {"agree": 1, "disagree": 0}, "mean_difference": -0.15, "mean_absolute_difference_as_percent_of_the_mean_size": 7.1, "mean_absolute_difference_in_changes_between_members_as_percent_of_their_mean_size": 12.5}, "r²SCAN with spin–orbit coupling against r²SCAN": {"on_each_member's_sign": {"agree": 2, "disagree": 0}, "on_each_pair's_order": {"agree": 1, "disagree": 0}, "mean_difference": -0.05, "mean_absolute_difference_as_percent_of_the_mean_size": 16.7, "mean_absolute_difference_in_changes_between_members_as_percent_of_their_mean_size": 87.5}}}]}